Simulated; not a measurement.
{"formula": "KEuSiS4", "space_group": "P2_1", "property": "relaxed structure and ground state", "method": {"name": "LAK", "program": "VASP 6.6.1", "in_general": "The crystal is relaxed with density functional theory in VASP, a plane-wave PAW code, using LAK, a meta-GGA functional, with spin. DFT starts from a learned potential's guess (PET-MAD or PET-OMat) where that lies near the starting structure, and from the starting structure too where the guess goes far. A few collinear magnetic orders are tried wherever a moment survives, and the relaxation keeps the starting symmetry unless such an order lowers it. All this is at 0 K, for perfectly ordered crystals, without zero-point energy, spin–orbit coupling, a Hubbard U or long-range dispersion forces. VASP gives the energies, forces and stresses, and our own optimiser moves the atoms and the cell, with the stress corrected for the finite cutoff.", "caveats": ["The ground state's runs didn't search the filling of the open d or f shell, so a state of lower energy, perhaps with a gap, may have been missed."]}, "notes": ["Eu's 4f electrons are in the valence. Functionals often place such levels poorly, and we haven't tested LAK on them."], "caution": "Some of these results are doubtful; see the notes after them.", "values": {"volume_Å3_per_atom": 25.95, "density_g_per_cm3": 3.18, "formation_energy_eV_per_atom": -1.457, "band_gap_eV": 0.1, "least_direct_gap_eV": 0.12, "magnetic_order": "ferromagnetic", "net_spin_moment_μB_per_formula_unit": 6.0, "largest_atomic_spin_moment_μB": 6.39}, "structure": {"cell": {"a": 6.626, "b": 6.774, "c": 8.474, "beta": 107.23}, "sites": [["K", "2a", 0.2251, 0, 0.4333], ["Eu", "2a", 0.2668, 0.0283, 0.9441], ["Si", "2a", 0.2835, 0.4794, 0.1856], ["S", "2a", 0.0887, 0.4316, 0.9394], ["S", "2a", 0.0894, 0.4744, 0.3421], ["S", "2a", 0.4848, 0.7529, 0.7666], ["S", "2a", 0.4645, 0.7421, 0.212]], "relaxed_in": "LAK", "starting_structure": "a measured one from the Crystallography Open Database", "before_relaxation": {"space_group": "P2_1", "cell": {"a": 6.426, "b": 6.582, "c": 8.566, "beta": 107.83}, "sites": [["K", "2a", 0.2251, 0, 0.434], ["Eu", "2a", 0.2701, 0.02, 0.9493], ["Si", "2a", 0.2835, 0.4871, 0.18], ["S", "2a", 0.0858, 0.441, 0.9343], ["S", "2a", 0.0884, 0.4863, 0.3355], ["S", "2a", 0.4795, 0.751, 0.7733], ["S", "2a", 0.4811, 0.7504, 0.2095]]}}, "measured": ["Measured at 170 K: a = 6.426 Å, b = 6.582 Å, c = 8.566 Å and β = 107.83° (Evenson and Dorhout, Inorganic Chemistry, 2001; COD 4319634). The relaxed volume is 5.3% larger. In the measured cell, the relaxed fractional coordinates put every atom within 0.12 Å of its measured place."], "notes_on_the_results": {"notes": ["Relaxed KEuSiS₄: space group P2_1, 14 atoms in the primitive cell, 25.95 Å³ per atom, 3.18 g/cm³", "Neighbours: K has 8 S at 3.22 to 3.70 Å [1 more S at 4.38 Å]. Eu has 7 S at 2.86 to 3.02 Å. Si has 4 S (1 at 2.10, 2 at 2.12 and 1 at 2.13 Å) [SiS₄ tetrahedron, angles 103 to 114°]. S1 has 1 Si at 2.13 Å, 2 Eu at 2.89 and 2.97 Å and 1 K at 3.26 Å. S2 has 1 Si at 2.10 Å, 1 Eu at 2.86 Å and 3 K (1 at 3.22, 1 at 3.36 and 1 at 3.70 Å). S3 and S4 have 1 Si at 2.12 Å, 2 Eu at 2.90 to 3.02 Å and 2 K at 3.29 to 3.51 Å. The shortest Eu–Si distance is 3.48 Å and K–Si 3.85 Å.", "Formation energy: −1.457 eV per atom, from bcc K (space group Im-3m), hcp Eu (space group P6_3/mmc, ferromagnetic in LAK; LAK puts this form 55 meV per atom lower than bcc Eu), Si (space group Fd-3m) and orthorhombic S₈ (space group Fddd).", "A moment of about 6 μB marks Eu as trivalent, or nearly so. The real trivalent ion has no moment in its ground state, since its orbital moment, which is left out here, cancels its spin. Functionals also tend to put its one empty majority-spin 4f level too low, which can make a gap far too narrow.", "Magnetism: undecided, since the lowest states are too close to rank with confidence. One has opposed spins and no net moment, and the results here are for another, which is ferromagnetic, with a net moment of 6.00 μB per formula unit (μ₀M = 0.385 T). The moments within atomic spheres, whose radii are about 0.4 of each atom's shortest bond and so grow with it, are Eu 6.39, S1 −0.08, S2 −0.07, S3 −0.06, S4 −0.07 μB.", "This is the lowest state found from ten collinear starts. On the structure relaxed from parallel spins, rougher runs with fewer k-points give the states these energies in meV per Eu, by the share of Eu–Eu pairs that are opposed: none at 4.49 Å, none at 5.18 Å, none at 6.63 Å and all at 8.05 Å, −0.6; parallel, 0; half at 4.49 Å, half at 5.18 Å, none at 6.63 Å and half at 8.05 Å, +3.0; none at 4.49 Å, all at 5.18 Å, all at 6.63 Å and none at 8.05 Å, +5.4; all at 4.49 Å, all at 5.18 Å, none at 6.63 Å and none at 8.05 Å, +6.9. With the full k-points, and relaxed only where that promised a gain, the best other state lies 0.1 meV per Eu higher. The list leaves out further states, from +5.9 up.", "Band gap (LAK): 0.10 eV, indirect, from Γ to a point near k = (0.01, 0.25, 0.49). Both edges belong to the majority spin. The least direct gap within one spin is 0.12 eV, at the zone-boundary point k = (0, 0, 0.5). Here k is in the reciprocal axes of the conventional cell."], "on_the_method": {"caveats": ["A moment of about 6 μB marks Eu as trivalent, or nearly so. The real trivalent ion has no moment in its ground state, since its orbital moment, which is left out here, cancels its spin. Functionals also tend to put its one empty majority-spin 4f level too low, which can make a gap far too narrow."]}}, "run_times": {"this_calculation": ["VASP, LAK single point (14 atoms, 18 k-points, spin-polarised, light settings): 11 min on 4 vCPUs (AMD EPYC).", "VASP, LAK single point, 16 runs (spin-polarised): from 6.2 min (14 atoms, 80 k-points, light settings) to 51 min (28 atoms, 60 k-points) on 16 vCPUs, summing to 5.1 h.", "The learned potential PET-OMat, finite-difference Hessian to precondition DFT's relaxation (14 atoms): 11 s on 4 vCPUs (Intel Xeon).", "VASP, LAK relaxation (14 atoms, 60 k-points, spin-polarised, 8 steps): 57 min on 16 vCPUs (AMD EPYC).", "VASP, LAK single point with band energies (14 atoms, 120 k-points, bands at 182 k-points, spin-polarised): 46 min on 16 vCPUs (AMD EPYC).", "Together these used 109 vCPU-hours."]}}